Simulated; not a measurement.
{"step": "Al(CH3)2Cl* → Al(CH3)Cl* + CH3*", "covered_by": "(EtCp)*, 4 in the cell, or 2.5 a nm²", "abbreviations": {"EtCp": "ethylcyclopentadienyl, C7H9"}, "face": "RuAl(100)", "about": "Part of a network of reactions for the thermal atomic layer deposition of RuAl on itself. The slab was cut from the crystal at rev-vdW-DF2's lattice (a = 2.993 Å), and is 8.8 Å thick, with its lowest 57% of atoms held and Al outermost. In rev-vdW-DF2 it had the lowest surface energy of 8 endings of 5 low-index faces that aren't polar, each in its smallest cell, at chemical potentials midway between those of the film's equilibria with its two neighbouring solids. In rev-vdW-DF2's tests of this slab with Cl, CO and an adatom, a finer k-mesh than the energies' moved an energy of adsorption by up to 0.02 eV (0.9%), a wider cell (where the site was the same) by 0.02 eV (0.9%), and more held layers by 0.02 eV (1.2%), where the percentages are of those energies' mean size.", "method": "Plane-wave PAW DFT in our DFT code. rev-vdW-DF2 made the structures and vibrations, from starts that learned potentials proposed, and r²SCAN+rVV10, optB88-vdW and RPBE are single points on those structures. optB88-vdW is close kin to rev-vdW-DF2, so their agreement shows little. RPBE has no dispersion, so it binds large fragments too weakly, to the slab and to each other. A star marks what is adsorbed. Energies are electronic, with no zero-point energy unless they say so. PET-MAD ran with D3 dispersion. The slab is Al72Ru54, with its lowest 72 atoms held, in a cell of 1.61 nm² by 30 Å, with a dipole correction. Its k-mesh is 2×2 shifted for structures and 3×3 for energies, which are extrapolated from a Gaussian smearing of 0.2 eV. Each energy had a search for lower electronic states. rev-vdW-DF2's also tested for a magnet, and the other methods have spin only where it found one. In a bond or a structure the slab's atoms are marked (s) and the layer's (l), and z is from the slab's highest atom under the layer alone. Atoms count as bonded within 1.22 times the sum of their covalent radii plus 0.1 Å, and hollows of different stacking aren't told apart. Wavenumbers are with the slab held still, so by the reduced mass the stretch of a bond to one of its atoms is too low, by up to about half where that atom is much the lighter. The layer is held still too, so the stretch of a heavy atom's bond to one of its light atoms can be several times too low. The layer's copies are spectators, and whatever the equation names is added to them. Every structure has that same count, which stay whole on the slab but are arranged anew, and its energy is taken against the layer alone, as its own search arranged it, which needn't be the lowest way. What is added can squeeze the spectators into the rest of a small cell, which can cost more than on a wide face at this coverage. Only a metal atom that is added, bare or in a complex, may bond to spectators, and not if one of its ligands is their like. Any other bond to one counts as another species, and so as another step. Whether such a layer would form, or last at a process's temperature, isn't tested here. Each reactant and product is at its lowest found, in a cell of its own with the whole layer. But Al(CH3)2Cl* was sought by landing the free molecule, so a lower form may lie behind a barrier. A path may pass through such a form, and the values still count from the given one.", "the_layer_alone_in_rev-vdW-DF2": {"copies_by_their_bonds": {"C to 1 Al": 4}}, "search": "The learned potential PET-MAD began 18 scans and 40 guesses with the bonds half made, tried tops in 80 further arrangements of the spectators, and refined the lowest. DFT tried 1 of its lowest paths, and a lower one may exist. Moves between sites, of the spectators too, are taken to be faster than the step.", "known_errors": ["Against 15 barriers of small molecules on Ru, Rh, Ir and NiAl, derived from measurements (three are those of functionals that match molecular beams, one of them RPBE), the mean absolute error was 0.41 eV (46% of the mean size) in rev-vdW-DF2, 0.50 (55%) in r²SCAN+rVV10, 0.35 (39%) in optB88-vdW and 0.16 (18%) in RPBE. On average rev-vdW-DF2 put the 7 from the gas 0.56 eV (77%) too low, the 5 splittings on the surface 0.29 eV (31%) too low and the 3 recombinations 0.28 eV (22%) too high. In rev-vdW-DF2, 29 differences between them of over 0.2 eV (0.87 on average) were 58% off, and 86% had the right sign. So rev-vdW-DF2 missed our pass mark (0.2 eV and 25%, with differences under 50% off and 85% right in sign). RPBE met it. Trends between faces are barely tested. No measured case had a halogen, a precursor or a large ligand, or was on Mo or a silicide.", "In all 26 whole reactions that were checked against tabulated enthalpies (of metal halides, carbonyls and RuO₄), all four methods put the way from the gaseous precursor to the film too far uphill, by a mean 1.6 to 1.9 eV a molecule (47% to 57% of the mean size). Their spread doesn't show this error, and how it's shared among the steps is unknown.", "That check is of clean faces. Among spectators only two values were checked, water's binding among O on Ru and CO's barrier to burning among O on Rh (with 0.44 of a layer, against the measured 0.5), and the mean absolute error was 0.18 eV (20% of the mean size) in rev-vdW-DF2, 0.33 (37%) in r²SCAN+rVV10, 0.18 (21%) in optB88-vdW and 0.27 (30%) in RPBE. These are too few for a pass.", "A lower arrangement may exist. A fragment that is no step's reactant has seldom had such a start.", "Of 161 random states and tops on covered faces, a search twice as long from another seed found one lower by over 0.1 eV for 29 (18%), by 1.12 eV at most, and only a higher one for 25. It found one for 1 of the 2 that had none.", "In 14 random cases with no spin in the narrower cells, VASP's r²SCAN+rVV10 gave the saddles' heights over their two ends within 0.008 eV of this program's on average (1.0% of their mean size), and 0.04 eV at worst."], "outcome": "The top is a saddle that was converged on DFT's forces, with a negative curvature along its mode. DFT relaxations from its two sides gave the structures before and after it. Those could stop at 0.05 eV/Å, so either may be a shelf and no true minimum.", "top_above_the_reactants_eV": {"covered": {"rev-vdW-DF2": 0.86}, "clean": {"rev-vdW-DF2": 0.88, "r²SCAN+rVV10": 1.2, "optB88-vdW": 0.81, "RPBE": 0.79}}, "top_above_the_free_molecule_eV": {"covered": {"rev-vdW-DF2": 0.03, "r²SCAN+rVV10": 0.16, "optB88-vdW": -0.05, "RPBE": 2.14, "range": "2.19 eV, 368% of their mean size (0.21 eV without RPBE)", "signs": "differ"}, "clean": {"rev-vdW-DF2": -0.9, "r²SCAN+rVV10": -0.75, "optB88-vdW": -0.98, "RPBE": -0.1}}, "rise_of_the_top_from_the_clean_face_eV": {"rev-vdW-DF2": 0.93, "r²SCAN+rVV10": 0.92, "optB88-vdW": 0.93, "RPBE": 2.23, "range": "1.31 eV, 105% of their mean size (0.01 eV without RPBE)", "signs": "agree"}, "entrance": {"about": "A rough estimate of what it costs to get through the layer. PET-MAD pressed the molecule through the layer onto the slab and lifted it off in several ways, and DFT relaxed only the highest point of the lowest one or two, with the height of its centre held and springs that keep its bonds from stretching far, which can raise it. A point whose layer then moved by over 0.8 Å is passed over, so the easiest way in may be lower. It lay 2.7 Å from the slab. That is no saddle, it includes any rearranging of the layer, and the factor has no entropy. The layer moved by up to 0.7 Å in that relaxation, so a point further in may lie higher.", "above_the_free_molecule_eV": {"rev-vdW-DF2": 0.24, "r²SCAN+rVV10": 0.07, "optB88-vdW": 0.05, "RPBE": 1.95, "range": "1.90 eV, 329% of their mean size (0.19 eV without RPBE)", "signs": "agree"}, "°C": [200, 300, 400], "log10_Boltzmann_factor": {"rev-vdW-DF2": [-2.6, -2.1, -1.8], "r²SCAN+rVV10": [-0.8, -0.6, -0.5], "optB88-vdW": [-0.6, -0.5, -0.4], "RPBE": [-20.7, -17.1, -14.6], "range": [20.1, 16.6, 14.2], "range_without_RPBE": [2.0, 1.6, 1.4]}}, "rates": {"about": "By transition-state theory, at kT/h over the highest in free energy of the top and the two sides, with no tunnelling, diffusion or count of equivalent paths. Where two fragments meet, a constant is per site, and is to be multiplied by both coverages. The adsorbate's atoms vibrate harmonically on a rigid slab, with imaginary modes and those under 50 cm⁻¹ raised to that, which understates the entropy of what is loosely bound. They leave out the layer's own vibrations and the entropy of its arrangements. The products apart have no energy here, so no rise to them is counted.", "°C": [200, 300, 400], "forward": {"rev-vdW-DF2_zero_point_change_to_the_top_eV": -0.01, "rev-vdW-DF2_prefactor_over_the_top_at_300_°C_per_s": "3.6e+12", "log10_rate_constant_per_s": {"rev-vdW-DF2": [3.5, 5.1, 6.2], "r²SCAN+rVV10": [-1.4, 1.1, 2.8], "optB88-vdW": [3.6, 5.2, 6.3], "RPBE": [1.2, 3.2, 4.6], "range": [5.0, 4.1, 3.5], "range_without_RPBE": [5.0, 4.1, 3.5]}}, "from_the_gas": {"about": "Of an ideal gas that is trapped at every collision, and then either leaves or takes this step, on 15 sites a nm². It assumes a free way to where the path begins, which may be a ready hole in the layer, so the real chance may be orders of magnitude lower, as by the entrance's factor.", "collisions_per_site_and_s_at_10_Pa": [8400.0, 7600.0, 7000.0], "log10_chance_per_collision_if_the_way_in_is_free": {"rev-vdW-DF2": [-8.2, -8.0, -7.8], "r²SCAN+rVV10": [-9.7, -9.2, -8.8], "optB88-vdW": [-7.4, -7.3, -7.2], "RPBE": [-30.7, -26.5, -23.6], "range": [23.3, 19.2, 16.4], "range_without_RPBE": [2.3, 1.9, 1.6]}}}, "in_rev-vdW-DF2": {"apart": {"Al(CH3)2Cl*": "Al to 4 Al and 1 Ru; C to 1 Al; Cl to 1 Al", "CH3*": "C to 1 Al"}, "along_the_path": {"before": {"eV_against_the_top_on_the_structures_mesh": -0.09, "parting_Al1–C6_Å": 2.21, "bonded": "Al to 4 Al and 1 Ru; C to 1 Al; Cl to 1 Al"}, "top": {"eV_against_the_top_on_the_structures_mesh": 0.0, "parting_Al1–C6_Å": 2.83, "bonded": "Al to 4 Al and 1 Ru; C to 1 Al; Cl to 1 Al"}, "after": {"eV_against_the_top_on_the_structures_mesh": -0.03, "parting_Al1–C6_Å": 3.22, "bonded": "Al to 4 Al and 1 Ru; C to 1 Al; Cl to 1 Al; Al to a spectator's C"}}, "at_the_top": {"bonds_to_the_slab_Å": {"Al1–Ru(s)": [2.58], "Al1–Al(s)": [2.64, 2.82, 2.85, 2.86], "C6–Al(s)": [2.07], "Cl10–Al(s)": [2.42]}, "own_bonds_Å": {"Al1–C2": 1.98, "Al1–Cl10": 2.29}, "bader_charge_e": -0.38, "bader_charges_e": {"Al1": 1.95, "C2": -0.71, "C6": -0.72, "Cl10": -0.86}, "work_function_eV": {"the_layer_alone": 3.54, "with_it": 3.85}, "wavenumbers_cm-1": "90 113 123 161 166 180 197 237 247 256 291 352 415 594 600 633 645 690 1168 1175 1388 1397 1404 1409 2913 2921 2980 2990 3017 3040", "to_the_nearest_spectators_Å": ["C6–H(l) 2.27", "Cl10–H(l) 2.58", "Cl10–H(l) 2.66"], "structure_Å": "Al1 0.00 0.00 1.53; C2 -1.23 -0.18 3.08; H3 -1.98 -0.97 2.89; H4 -1.77 0.73 3.36; H5 -0.62 -0.51 3.94; C6 0.45 2.72 2.16; H7 0.03 3.72 2.36; H8 1.54 2.79 2.27; H9 0.09 2.09 2.99; Cl10 2.15 -0.05 2.32; Ru(s) 0.07 0.24 -1.04; Al(s) 0.12 -2.08 -0.08; Al(s) 0.14 2.48 0.13; Al(s) 2.34 0.22 -0.08; Al(s) -2.21 0.24 -0.20; H(l) -1.80 2.50 1.90; H(l) 4.35 -1.38 2.51; H(l) 3.55 2.19 2.00"}}, "notes": ["Some of the clean face's values are from a cell of another width.", "In RPBE the reactant lies above the free molecule at this structure, so barriers and rates from that state mean little there."], "doubts": ["Some of these results are doubtful; see the notes after them."], "notes_on_the_results": {"doubts": ["On a rigid slab the saddle has no imaginary mode, so its lowest one is left out of the rates."]}, "run_times": ["a search for a fragment's layers with the learned potential PET-MAD (302 atoms): 15,722 s on 16 vCPUs (Intel Xeon).", "anneals by molecular dynamics, and relaxations with a learned potential, and not DFT (190 atoms): 72 s on one shared H100.", "relaxations with a learned potential, and not DFT (190 atoms): 4 s on one shared H100.", "rev-vdW-DF2 relaxation of a slab in our DFT code, 5 runs (190 atoms): 545 to 1,588 s each on 16 vCPUs (AMD EPYC, Intel Xeon).", "rev-vdW-DF2 single point on a slab in our DFT code, with a search for lower electronic states, 3 runs (190 to 200 atoms): 155 to 1,295 s each on 16 vCPUs (Intel Xeon).", "a search for a fragment's poses with the learned potential PET-MAD (136 atoms): 870 s on 16 vCPUs (AMD EPYC).", "a search for a step's saddles with the learned potential PET-MAD, 2 runs (136 to 200 atoms): 2,246 to 6,277 s each on 16 vCPUs (AMD EPYC, Intel Xeon).", "a search for a fragment's poses among spectators with the learned potential PET-MAD (200 atoms): 4,508 s on 16 vCPUs (Intel Xeon).", "rev-vdW-DF2 search for a saddle and its ends in our DFT code, with the learned potential PET-MAD choosing the steps (200 atoms): 591 s on 16 vCPUs (AMD EPYC).", "r²SCAN+rVV10 single point on a slab in our DFT code, with a search for lower electronic states, 2 runs (190 to 200 atoms): 278 to 333 s each on 16 vCPUs (AMD EPYC).", "optB88-vdW single point on a slab in our DFT code, with a search for lower electronic states, 2 runs (190 to 200 atoms): 97 to 149 s each on 16 vCPUs (AMD EPYC).", "RPBE single point on a slab in our DFT code, with a search for lower electronic states, 2 runs (190 to 200 atoms): 101 to 164 s each on 16 vCPUs (AMD EPYC).", "rev-vdW-DF2 force constants of an adsorbate by finite differences in our DFT code, 2 runs (200 atoms): 933 to 1,199 s each on 16 vCPUs (AMD EPYC)."]}